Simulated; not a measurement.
{"formula": "MnFe", "space_group": "Pmmn", "property": "altermagnetism and spin splitting", "method": {"name": "r²SCAN", "program": "dft", "known_error": "Its classing of a given order agreed with a second analysis for all 137 antiferromagnets in our tests, so it is as sure as the calculated order and structure."}, "notes": ["These values belong to the calculated collinear order, which may well not be the real one, and another order would have others.", "In the calculated order, spins are opposed in all of the Mn–Mn pairs at 2.50 Å and in all of the Fe–Mn pairs at 2.53 Å. The real crystal's pattern can be another.", "The remaining notes are on the crystal's structure and ground state.", "r²SCAN puts the magnetic metals Cr, Fe and Co too low in energy beside many of their compounds, so one that has been made can seem unstable, most of all where that element is among its competing phases.", "r²SCAN can give a metal moments that are too large, or that the real one lacks, and can choose the wrong order.", "r²SCAN's large moments on Mn made several metals' volumes over 5% too large in our tests."], "caution": "The crystal's structure or ground state is in some doubt; see the notes after the results.", "structure": {"origin_choice": 2, "cell": {"a": 3.023, "b": 3.972, "c": 4.188}, "sites": [["Mn", "2a", 0.25, 0.25, 0.02], ["Fe", "2b", 0.25, 0.75, 0.4942]], "relaxed_in": "r²SCAN", "starting_structure": "a calculated one from the Alexandria database"}, "values": {"is_altermagnet": false, "largest_spin_moment_within_a_sphere_μB": 3.31}, "ground_state": {"method": "r²SCAN", "program": "dft", "energy_above_hull_meV_per_atom": 48, "magnetic_order": "antiferromagnetic"}, "notes_on_the_results": {"notes": ["It isn't an altermagnet, since a translation takes one spin's atoms to the other's, which makes the two spins' bands the same at every k-point. None of the orders that were searched is one.", "The remaining notes are on the crystal's structure and ground state.", "The crystal's relaxation moved far from the starting structure."]}}